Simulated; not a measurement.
{"formula": "KBeAcF6", "space_group": "P2_1/m", "property": "electric field gradients and quadrupole couplings", "method": {"name": "r²SCAN", "program": "dft", "known_error": "In our tests on 74 crystals, 83 quadrupole couplings of various elements lay typically 10% from the measured ones, and within 25% four times in five, though small ones can be far off."}, "notes": ["The gradients are for atoms at rest. Vzz is the tensor's principal value of largest size. A coupling is the size of eQVzz/h, for the isotope's tabulated quadrupole moment Q (Stone, IAEA, INDC(NDS)-0833, 2021). A site's number counts its element's sites in the structure's order.", "We haven't compared a gradient at Ac with measurement, so the known error doesn't cover it.", "The values leave out spin–orbit coupling.", "The remaining notes are on the crystal's structure and ground state.", "The gap of a halide in r²SCAN is typically 25 to 35% too narrow, by our tests."], "caution": "Some of these results are doubtful; see the notes after them.", "structure": {"cell": {"a": 6.092, "b": 6.482, "c": 7.493, "beta": 111.21}, "sites": [["K", "2e", 0.0692, 0.25, 0.208], ["Be", "2e", 0.7421, 0.25, 0.5], ["Ac", "2e", 0.3865, 0.25, 0.8121], ["F", "2e", 0.4961, 0.25, 0.5161], ["F", "2e", 0.9352, 0.25, 0.7032], ["F", "4f", 0.2281, 0.5613, 0.6156], ["F", "4f", 0.2893, 0.4983, 0.0313]], "relaxed_in": "r²SCAN", "starting_structure": "a guess, made by putting other elements into another crystal's structure, and relaxing or resizing it with learned potentials"}, "values": {"sites": {"K": {"Vzz_1e21_V_per_m2": -0.79, "asymmetry": 0.66, "Vzz_axis": "along a", "isotope": "39K", "quadrupole_coupling_size_MHz": 1.15, "highest_NQR_line_MHz": 0.613}, "Be": {"Vzz_1e21_V_per_m2": 0.038, "asymmetry": 0.92, "isotope": "9Be", "quadrupole_coupling_size_MHz": 0.049, "highest_NQR_line_MHz": 0.028}, "Ac": {"Vzz_1e21_V_per_m2": -25.1, "asymmetry": 0.21}, "F1": {"Vzz_1e21_V_per_m2": 5.89, "asymmetry": 0.5}, "F2": {"Vzz_1e21_V_per_m2": 5.92, "asymmetry": 0.23}, "F3": {"Vzz_1e21_V_per_m2": 6.22, "asymmetry": 0.09}, "F4": {"Vzz_1e21_V_per_m2": 1.23, "asymmetry": 0.47}}}, "ground_state": {"method": "r²SCAN", "program": "dft", "energy_above_hull_meV_per_atom": 35, "magnetic_order": "none"}, "notes_on_the_results": {"notes": ["Where the asymmetry is near 1, Vzz's sign and axis say little."]}, "run_times": {"this_property": ["r²SCAN single point with electric field gradients (18 atoms, 150 k-points): 14 s on 16 vCPUs (Intel Xeon)."]}}